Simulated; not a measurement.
{"formula": "Cu4OF5", "space_group": "P2/c", "property": "electric field gradients and quadrupole couplings", "method": {"name": "r²SCAN+U (U = 3 eV on Cu)", "program": "dft", "known_error": "In our tests on 74 crystals, none a known magnet or with a U, 83 quadrupole couplings lay typically 10% from the measured ones, but small ones can be far off, and in four salts with nearly degenerate d orbitals Fe's Mössbauer splittings were mostly 1.6 to 3 times too large."}, "notes": ["The gradients are for atoms at rest. Vzz is the tensor's principal value of largest size. A coupling is the size of eQVzz/h, for the isotope's tabulated quadrupole moment Q (Stone, IAEA, INDC(NDS)-0833, 2021). A site's number counts its element's sites in the structure's order.", "The remaining notes are on the crystal's structure and ground state.", "In our tests on five chlorides and bromides, the gap in r²SCAN with a U was up to 1.5 eV too narrow. We have tested no fluoride, whose gap may be several eV too narrow.", "r²SCAN+U can choose the wrong magnetic order, or give one to a crystal that really has none.", "With a U, an order of the d orbitals can distort a crystal far more than it really does."], "caution": "The crystal's structure or ground state is in some doubt; see the notes after the results.", "values": {"sites": {"Cu1": {"Vzz_1e21_V_per_m2": -7.37, "asymmetry": 0.41, "Vzz_axis": "at 82° to its shortest bond (to O)", "isotope": "63Cu", "quadrupole_coupling_size_MHz": 39.2, "highest_NQR_line_MHz": 20.1}, "Cu2": {"Vzz_1e21_V_per_m2": -12.1, "asymmetry": 0.17, "Vzz_axis": "at 90° to its shortest bond (to O)", "isotope": "63Cu", "quadrupole_coupling_size_MHz": 64.5, "highest_NQR_line_MHz": 32.4}, "O": {"Vzz_1e21_V_per_m2": -2.31, "asymmetry": 0.17, "isotope": "17O", "quadrupole_coupling_size_MHz": 1.43, "highest_NQR_line_MHz": 0.427}, "F1": {"Vzz_1e21_V_per_m2": 6.76, "asymmetry": 0.49}, "F2": {"Vzz_1e21_V_per_m2": 9.6, "asymmetry": 0.37}, "F3": {"Vzz_1e21_V_per_m2": 9.41, "asymmetry": 0.48}}}, "structure": {"cell": {"a": 6.716, "b": 5.046, "c": 8.846, "beta": 129.71}, "sites": [["Cu", "4g", 0.2308, 0.0497, 0.4553], ["Cu", "4g", 0.2343, 0.4896, 0.2382], ["O", "2e", 0, 0.3009, 0.25], ["F", "2f", 0.5, 0.6768, 0.25], ["F", "4g", 0.0025, 0.2334, 0.931], ["F", "4g", 0.4927, 0.2199, 0.4203]], "relaxed_in": "r²SCAN+U (U = 3 eV on Cu)", "starting_structure": "a calculated one from the Alexandria database"}, "ground_state": {"method": "r²SCAN+U", "program": "dft", "energy_above_hull_meV_per_atom": 81, "magnetic_order": "antiferromagnetic", "kind_of_order_is_decided_in_this_method": false}, "notes_on_the_results": {"notes": ["By Löwdin's projections, Cu1's d orbitals hold 9.47 electrons, and dxy + dx²−y² − (dxz + dyz)/2 − dz² is −0.44, with z along the axis of Vzz; Cu2's d orbitals hold 9.30 electrons, and dxy + dx²−y² − (dxz + dyz)/2 − dz² is −0.62, with z along the axis of Vzz. These counts move charge from anions to cations, so they compare only between sites with like neighbours, and to about 0.03 electron. A positive imbalance makes Vzz more positive, but uneven p orbitals, which aren't counted, often outweigh it.", "The gradients are those of the magnetic state, whose order, uneven filling of the orbitals or slight distortion can give a site a gradient or an asymmetry that the structure's symmetry forbids. Where it makes a site's atoms differ, the largest is given. Vzz runs from −7.37 to −6.54 at Cu1 and from +9.05 to +9.41 at F3. An NQR line leaves out the hyperfine field of that order, which would split it.", "The remaining notes are on the crystal's structure and ground state.", "The crystal's relaxation began in space group Pmmn with 20 atoms in the primitive cell, and didn't keep that symmetry.", "The magnetic order is undecided, since the lowest states are too close to rank with confidence.", "The electrons with a U may settle in several states, and this is the lowest that a search found in this cell."]}, "run_times": {"this_property": ["r²SCAN+U single point with electric field gradients, 2 runs (40 atoms, spin-polarised): 2.4 min (108 k-points) and 6.2 min (216 k-points) on 16 vCPUs (AMD EPYC).", "r²SCAN+U single point (40 atoms, 80 k-points, spin-polarised): 2.4 min on 16 vCPUs (AMD EPYC).", "Together these used 3.0 vCPU-hours."]}}